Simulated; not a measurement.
{"formula": "RbSF5", "space_group": "Pnma", "property": "lattice thermal conductivity", "of": {"temperature_K": 300}, "method": {"name": "the phonons' Boltzmann equation with three-phonon, four-phonon and isotope scattering, and wave-like tunnelling between branches, on forces from r²SCAN", "program": "The DFT code, phono3py 4.13 and FourPhonon 1.3, with our own scripts for the force constants", "known_error": "In our tests near 300 K, some in PBEsol, crystals that were too anharmonic for this method or had imaginary modes came out at 0.3 to 4 times the measured value."}, "notes": ["An element's sites are numbered in the order in which the structure lists them.", "Wavevectors q are in the reciprocal axes of the conventional cell.", "The remaining notes are on the crystal's structure and ground state.", "The gap of a halide in r²SCAN is typically 25 to 35% too narrow, by our tests."], "caution": "Some of these results are doubtful; see the notes after them.", "structure": {"cell": {"a": 9.845, "b": 6.105, "c": 7.652}, "sites": [["Rb", "4c", 0.1581, 0.25, 0.1515], ["S", "4c", 0.0951, 0.25, 0.651], ["F", "4c", 0.2508, 0.25, 0.7138], ["F", "8d", 0.0746, 0.0447, 0.8123], ["F", "8d", 0.1469, 0.0508, 0.5029]], "relaxed_in": "r²SCAN", "starting_structure": "a measured one from the Crystallography Open Database"}, "values": {"conductivity_W_per_m_K": null}, "ground_state": {"method": "r²SCAN", "program": "dft", "energy_above_hull_meV_per_atom": 0, "magnetic_order": "none"}, "notes_on_the_results": {"notes": ["The conductivity isn't settled, since at 300 K the calculated widths of its phonons are on average 19.3% of their frequencies, counting none as over 100%, and we trust this perturbation theory only up to 8%. Without four-phonon scattering, whose calculated rates are unsure once they are so high, the mean width would be 6.6%. The fitted force constants give no imaginary phonon.", "The solution itself came to 0.60 W/(m K), as a mean over directions. That and the figures below may be far off, and count as no values. In our tests, crystals that were too anharmonic mostly came out at 0.4 to 0.9 times their measured conductivities, but CuI at 4 times. The force constants were fitted to the forces in 50 randomly displaced supercells, with Born charges found by perturbation theory with r²SCAN.", "By direction, the solution came to 0.50 W/(m K) along a, 0.68 along b and 0.61 along c.", "The heat capacity is 2.08 MJ/(m³ K). In displacements as large as classical thermal motion's, the cubic forces are 17% of the harmonic ones. The strongest bonds set that figure, which says little of a loosely held atom. Over all the modes, most of which carry little heat, the phonons' widths are on average 19.3% of their frequencies, and would be 6.6% without four-phonon scattering. Four-phonon collisions make 41% of the scattering of those that carry the heat.", "Half of the heat is carried by phonons below 32 cm⁻¹, and nine tenths below 614, in a spectrum that reaches 782 and whose widest gap runs from 125 to 220. Half is carried by free paths of over 2.7 nm, in modes that hold 1.1% of the heat capacity. Half is carried by phonons that are faster than 1.6 km/s, and half by those that live longer than 1.3 ps. These medians follow whichever modes still carry the heat, so more scattering can raise them.", "By frequency, in steps of 100 cm⁻¹ from zero, the shares of the heat are 71, 1, 1, 1, 1, 10 and 14%, with 1% above 700. By branch, counted from the lowest at each wavevector, the first 6 carry 23, 15, 14, 6, 2 and 1%, and the other 78 together 39%.", "These are the 8 modes with the largest shares of the heat on this mesh of 175 wavevectors, each with its number of equivalent wavevectors, its frequency, speed and lifetime, and their joint share: branch 80 at q = (1/5, 1/7, 0), ×4, 614 cm⁻¹, 11 km/s, 0.62 ps, 3.5%; branch 3 at q = (1/5, 0, 0), ×2, 16 cm⁻¹, 2.3 km/s, 9.6 ps, 3.1%; branch 1 at q = (0, 1/7, 0), ×2, 12 cm⁻¹, 1.5 km/s, 14 ps, 2.6%; branch 1 at q = (1/5, 1/7, 0), ×4, 8 cm⁻¹, 1.4 km/s, 10 ps, 2.5%; branch 2 at q = (1/5, 1/7, 0), ×4, 14 cm⁻¹, 1.4 km/s, 9.9 ps, 2.4%; branch 3 at q = (1/5, 0, 1/5), ×4, 32 cm⁻¹, 2.6 km/s, 2.6 ps, 2.4%; branch 3 at q = (0, 0, 1/5), ×2, 30 cm⁻¹, 2.9 km/s, 3.1 ps, 2.4%; branch 1 at q = (2/5, 1/7, 0), ×4, 17 cm⁻¹, 1.9 km/s, 5.6 ps, 2.1%. The modes nearest Γ also stand for the longer waves that the mesh misses, so their shares, and those of the lowest frequencies, depend on the mesh. The four-phonon rates are sampled at random, so the lifetime and share of a mode that is scattered mostly that way can be far off.", "It would be 39% higher without four-phonon scattering, 1% higher with one isotope of each element, and the same by relaxation times. Tunnelling between modes gives 60% of it, or 0.36 W/(m K), which is left out of the shares of the heat above. Our own correction for the longest sound waves, which phono3py's mesh samples poorly, gives 5% of the conductivity. In grains of 100 nm, whose walls scatter every phonon, it is 0.58 W/(m K), or 97% as much. That includes 0.36 W/(m K) of tunnelling, which was calculated again with the walls' scattering added to the modes' widths. Of the heat in those grains, tunnelling aside, half is carried below 33 cm⁻¹ and nine tenths below 614, and the lowest three branches carry 50%. With tunnelling, the conductivity within such a grain is 0.49 W/(m K) along a, 0.67 along b and 0.60 along c. Tunnelling isn't calculated again for the mean values without four-phonon scattering and with one isotope of each element, but is held at 0.36 W/(m K).", "By the fitted force constants, the lowest optical mode at Γ is 32 cm⁻¹, moving the atoms mostly along c, with 54% of its kinetic energy on Rb, 33% on F (15% on F2 and 13% on F3) and 14% on S; and the lowest mode of the waves that double the cell, at q = (1/2, 0, 0), is 19 cm⁻¹, moving the atoms mostly along c, with 43% of its kinetic energy on Rb, 42% on F (19% on F2 and 16% on F3) and 15% on S. Under 40 cm⁻¹ the fit can be off by tens of cm⁻¹, and can hide a weak instability. A mode can be low because its atoms are heavy, so these shares needn't show which atom is held most loosely.", "At 300 K its phonons are strongly damped. Heat then also shifts their frequencies, which is left out, and can change the value by a third or more.", "A separate calculation of its harmonic spectrum, by frozen waves, found no imaginary mode at its own wavevectors."]}, "run_times": {"this_property": ["Drawing of randomly displaced supercells: 3 s on 4 vCPUs (AMD EPYC).", "r²SCAN single point, 50 runs: from 9 s (84 atoms, 4 k-points) to 31 s (140 atoms, 6 k-points) on 16 vCPUs (AMD EPYC), summing to 14 min.", "r²SCAN single point, 4 runs (84 atoms, 2 k-points): 18 to 20 s each on 4 vCPUs (AMD EPYC), summing to 75 s.", "r²SCAN DFPT permittivity and Born charges with their ground state (28 atoms, 24 k-points, further k-points of its own for the field's response): 16 s on 16 vCPUs (AMD EPYC).", "phono3py and FourPhonon, phonon Boltzmann transport with three-phonon scattering and randomly sampled four-phonon processes, after a fit of force constants to given forces (28 atoms, 175 three-phonon q-points): 5.8 min on 16 vCPUs (AMD EPYC).", "Together these used 5.4 vCPU-hours."]}}